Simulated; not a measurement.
{"material": "amorphous SiO₂/largely crystalline HfO₂ with an oxide layer of 50% Ga and 50% Zr", "family": "dipole layers between amorphous silica and largely crystalline hafnia", "design": {"dopant": "Zr", "codopant": "Ga", "share": 50}, "added_cations_1e14_per_cm2": {"Ga": 3.63, "Zr": 3.63}, "method": "Learned potentials made this structure. NEP89 quenched the two films, and PET-MAD relaxed them, and then, with every mass set to 25 u, melted the middle of the stack at 5000 K, held it at 3200 K for 4.5 ps, cooled it to 1400 K in 9 ps and then to 100 K, and relaxed it. r²SCAN at 500 eV (PAW, Γ point, dipole correction) then relaxed it for up to 12 steps, towards 0.12 eV/Å. Atoms tagged 0 stayed where the potentials put them, and those tagged 2 moved as one body. The undoped stacks' and crystalline oxides' values were calculated beforehand in the DFT code, with the same PAW files. A threshold shift is the vacuum step of a blank, which is the same stack with a layer of HfO₂, less this stack's.", "check_against_measurements": "This method missed its check: for six elements, differences between mean shifts were 0.32 V off, where 0.25 was allowed and predicting no change gives 0.44. That supports a large change's direction, and not its size. The other quantities are unchecked. No measured shift was compared for Ga. No measured shift was compared for Zr.", "limits": "There is no silicon channel, gate metal or fixed charge, and the layer was put at the interface by hand. The potentials have no explicit long-range electrostatics. PET-MAD's energies favour large dipoles more than r²SCAN's do, so it probably exaggerates differences between layers. The slab's free faces can set its gap. The melt's height is fixed by an assumed volume for each oxide, which the added thickness mostly repeats.", "note": "This is one small glass. Its step scatters from glass to glass by 0.6 to 1.2 V, depending on the layer, so only the mean of many is a prediction. A state's shares are as the DFT code divides it among the atoms, and another division would give other shares.", "zero_of_the_shifts": "The blank only adds HfO₂ to HfO₂, which should shift nothing, yet its vacuum step lies 0.26 ± 0.05 V from that of the stack with no layer, for an unknown cause. So the zero of these shifts is unsure by about that much, and those from the blank were mostly more negative than the measured ones.", "threshold_shift_of_all_cells_V": {"mean": 0.006, "standard_error": 0.062, "cells": 125, "mean_from_the_stack_with_no_layer": 0.278}, "r2SCAN": {"vacuum_step_hafnia_less_silica_eV": -1.476, "slab_gap_eV": 3.981, "highest_filled_state_shares": {"O": 0.96, "Si": 0.0, "Hf": 0.02, "Ga": 0.0, "Zr": 0.02}, "lowest_empty_state_shares": {"O": 0.4, "Si": 0.0, "Hf": 0.59, "Ga": 0.01, "Zr": 0.01}, "threshold_shift_V": -0.142, "largest_force_left_eV_per_angstrom": 0.068, "dopants": {"Ga": {"effective_coordination_number": 4.35, "oxygen_bond_angstrom": 1.888, "share_of_its_oxygens_on_Si": 0.32, "share_of_its_oxygens_on_Hf": 0.53}, "Zr": {"effective_coordination_number": 5.37, "oxygen_bond_angstrom": 2.112, "share_of_its_oxygens_on_Si": 0.19, "share_of_its_oxygens_on_Hf": 0.5}}, "Si_O_Si_bridges": 42, "oxygens_on_one_Si": 12, "O_O_bonds": 0}, "structure_from_the_learned_potentials": {"cell_angstrom": [10.5, 10.5, 29.0], "elements": "O O O O Si O Si O O O O O Si O O Si Si Si O Si Si O O O Si O Si O O Si O O O Si O O O O O Si Si O O Si O O O O O Si Si O O O O O O Si Si O Si O O O Si Si O O Si O O Si O O Hf Hf O O O O O O O O O Hf Hf O Hf O Hf Hf Hf Hf O O Hf O Hf O O O O O O O O Hf Hf O Hf Hf Hf O O O Hf O O O O O O Hf O Hf O O O O O O Hf Hf O O O Hf O O O O Hf Hf O O O Ga Zr O O Ga O O O Zr O Ga O O Zr Zr Ga O O O", "tags": "1011000011011110101110010000111011011111000100010111010000001110010100101121121211222112121112222122121112122222112222212112111112122121111222121111111111111111111111", "positions_angstrom": [[10.175, 10.255, 17.74], [8.443, 6.073, 7.851], [5.218, 4.944, 10.063], [9.81, 0.456, 14.962], [9.724, 2.888, 8.332], [2.887, 0.908, 8.037], [4.263, 3.494, 7.004], [10.034, 6.24, 5.841], [0.531, 9.85, 10.088], [6.855, 9.434, 14.052], [4.219, 4.968, 6.338], [8.536, 6.464, 10.525], [3.22, 1.83, 9.314], [4.412, 7.381, 10.624], [0.939, 5.126, 12.191], [7.697, 0.242, 5.862], [0.416, 1.02, 10.438], [8.454, 5.959, 6.218], [4.183, 8.397, 13.268], [2.507, 4.99, 11.842], [7.349, 2.776, 13.204], [3.634, 6.554, 8.199], [2.22, 6.694, 6.035], [8.864, 3.385, 13.39], [1.938, 1.7, 6.95], [7.77, 4.581, 5.627], [6.352, 8.117, 6.122], [4.83, 7.526, 5.977], [7.603, 4.243, 9.584], [9.213, 0.31, 16.438], [6.239, 2.199, 9.978], [3.028, 2.708, 6.248], [8.894, 8.772, 9.011], [8.711, 5.372, 9.29], [8.655, 2.882, 7.145], [9.676, 1.768, 9.612], [3.627, 6.006, 12.715], [4.316, 1.312, 13.547], [1.82, 1.846, 10.148], [5.754, 0.707, 10.398], [7.491, 9.409, 8.505], [9.236, 10.458, 5.418], [0.541, 7.594, 7.936], [7.304, 10.096, 12.682], [6.641, 9.567, 5.389], [3.904, 3.24, 8.597], [10.012, 4.357, 8.967], [6.498, 10.033, 9.592], [6.643, 8.289, 7.704], [4.033, 6.07, 9.713], [6.315, 3.768, 10.414], [10.375, 8.81, 19.928], [7.672, 0.173, 7.496], [8.132, 8.887, 11.894], [0.144, 10.117, 7.703], [0.609, 8.67, 5.534], [5.844, 3.1, 6.834], [0.024, 8.908, 8.784], [0.727, 7.261, 6.335], [7.322, 1.73, 5.31], [7.964, 7.214, 11.921], [3.024, 3.482, 12.001], [2.657, 5.483, 10.305], [1.306, 0.767, 5.778], [0.179, 10.134, 6.073], [4.711, 7.251, 12.232], [0.671, 2.4, 7.751], [8.832, 6.536, 13.121], [3.73, 6.478, 6.602], [7.495, 7.1, 5.576], [4.164, 0.892, 10.229], [7.357, 3.101, 6.216], [10.414, 5.241, 20.097], [4.782, 3.633, 18.101], [7.455, 7.093, 23.262], [1.192, 3.592, 19.469], [9.86, 4.921, 15.725], [8.603, 1.843, 23.69], [4.961, 0.092, 18.243], [8.929, 3.594, 21.877], [7.483, 9.09, 19.228], [2.234, 1.806, 19.778], [3.353, 5.34, 23.688], [0.955, 3.59, 21.684], [0.916, 8.842, 23.643], [0.963, 0.14, 19.389], [10.144, 5.12, 13.712], [8.604, 8.841, 23.69], [6.193, 3.508, 19.54], [6.204, 3.595, 21.677], [3.818, 8.914, 17.784], [3.653, 1.733, 18.201], [8.994, 8.422, 18.095], [7.455, 3.593, 23.264], [3.359, 8.847, 23.686], [6.163, 8.844, 23.631], [4.795, 8.845, 22.157], [10.367, 3.789, 17.919], [10.047, 8.844, 22.168], [3.358, 1.844, 23.686], [8.079, 7.024, 16.601], [3.674, 3.593, 21.869], [4.952, 1.884, 20.03], [2.214, 3.082, 17.598], [2.499, 8.162, 19.09], [3.679, 7.094, 21.877], [2.42, 5.284, 19.333], [4.794, 1.845, 22.157], [7.458, 0.092, 23.263], [0.914, 1.845, 23.645], [10.046, 1.844, 22.169], [2.208, 3.592, 23.267], [6.3, 0.134, 19.637], [8.201, 9.513, 16.514], [8.927, 7.096, 21.872], [6.158, 5.344, 23.634], [2.208, 7.093, 23.268], [6.205, 7.092, 21.675], [0.957, 7.096, 21.683], [5.339, 5.367, 20.017], [3.678, 0.096, 21.87], [4.896, 7.033, 18.071], [5.349, 6.645, 15.044], [2.213, 0.093, 23.268], [5.274, 9.164, 16.219], [6.255, 7.226, 19.592], [3.024, 5.491, 16.609], [10.214, 1.842, 19.813], [4.149, 1.249, 16.181], [0.91, 5.348, 23.635], [3.134, 3.38, 14.808], [8.601, 5.346, 23.687], [4.792, 5.343, 22.159], [1.09, 6.934, 19.595], [6.162, 1.846, 23.63], [5.078, 8.853, 20.092], [7.45, 1.793, 19.531], [9.06, 5.439, 17.559], [10.467, 6.937, 17.906], [8.931, 0.093, 21.877], [0.957, 0.092, 21.688], [6.206, 0.092, 21.677], [6.684, 8.066, 15.502], [10.042, 5.346, 22.163], [0.725, 2.966, 14.29], [8.084, 6.672, 19.049], [8.604, 1.698, 16.933], [4.759, 2.485, 14.978], [3.898, 10.079, 14.628], [7.788, 4.063, 18.411], [2.428, 0.016, 18.019], [9.88, 1.7, 13.654], [7.984, 1.159, 12.91], [6.01, 0.143, 11.885], [2.947, 8.41, 15.924], [3.342, 6.679, 14.98], [0.35, 1.28, 12.079], [3.956, 5.36, 18.229], [6.476, 2.843, 14.539], [2.145, 0.189, 14.135], [2.387, 2.051, 13.3], [1.483, 4.111, 15.991], [8.915, 2.479, 18.523], [6.349, 6.983, 12.239], [1.465, 5.742, 14.622], [6.612, 3.607, 12.014]]}, "structure_after_r2SCAN": {"cell_angstrom": [10.5, 10.5, 29.0], "elements": "O O O O Si O Si O O O O O Si O O Si Si Si O Si Si O O O Si O Si O O Si O O O Si O O O O O Si Si O O Si O O O O O Si Si O O O O O O Si Si O Si O O O Si Si O O Si O O Si O O Hf Hf O O O O O O O O O Hf Hf O Hf O Hf Hf Hf Hf O O Hf O Hf O O O O O O O O Hf Hf O Hf Hf Hf O O O Hf O O O O O O Hf O Hf O O O O O O Hf Hf O O O Hf O O O O Hf Hf O O O Ga Zr O O Ga O O O Zr O Ga O O Zr Zr Ga O O O", "tags": "1011000011011110101110010000111011011111000100010111010000001110010100101121121211222112121112222122121112122222112222212112111112122121111222121111111111111111111111", "positions_angstrom": [[10.361, 9.878, 17.512], [8.443, 6.073, 7.851], [5.255, 4.895, 10.034], [10.044, 0.204, 14.751], [9.724, 2.888, 8.332], [2.887, 0.908, 8.037], [4.263, 3.494, 7.004], [10.034, 6.24, 5.841], [0.561, 9.821, 10.07], [6.661, 9.415, 14.008], [4.219, 4.968, 6.338], [8.623, 6.465, 10.514], [3.22, 1.838, 9.312], [4.463, 7.311, 10.578], [0.995, 4.998, 12.105], [7.697, 0.242, 5.862], [0.429, 0.989, 10.393], [8.454, 5.959, 6.218], [4.264, 8.234, 13.192], [2.565, 4.848, 11.764], [7.439, 2.729, 13.18], [3.634, 6.554, 8.199], [2.22, 6.694, 6.035], [8.972, 3.307, 13.276], [1.938, 1.7, 6.95], [7.77, 4.581, 5.627], [6.352, 8.117, 6.122], [4.83, 7.526, 5.977], [7.638, 4.243, 9.6], [9.432, -0.056, 16.202], [6.276, 2.178, 9.898], [3.028, 2.708, 6.248], [8.892, 8.786, 9.027], [8.733, 5.371, 9.281], [8.655, 2.882, 7.145], [9.674, 1.751, 9.597], [3.705, 5.852, 12.623], [4.504, 1.248, 13.451], [1.807, 1.841, 10.107], [5.763, 0.708, 10.354], [7.491, 9.409, 8.505], [9.236, 10.458, 5.418], [0.541, 7.594, 7.936], [7.288, 10.061, 12.688], [6.641, 9.567, 5.389], [3.904, 3.24, 8.597], [10.012, 4.357, 8.967], [6.447, 10.006, 9.549], [6.643, 8.289, 7.704], [4.063, 6.01, 9.675], [6.351, 3.727, 10.396], [10.382, 8.417, 19.71], [7.672, 0.173, 7.496], [8.148, 8.845, 11.95], [0.144, 10.117, 7.703], [0.609, 8.67, 5.534], [5.844, 3.1, 6.834], [0.024, 8.908, 8.784], [0.727, 7.261, 6.335], [7.322, 1.73, 5.31], [8.027, 7.174, 11.906], [3.1, 3.347, 11.907], [2.697, 5.391, 10.244], [1.306, 0.767, 5.778], [0.179, 10.134, 6.073], [4.783, 7.11, 12.161], [0.671, 2.4, 7.751], [8.878, 6.502, 13.123], [3.73, 6.478, 6.602], [7.495, 7.1, 5.576], [4.171, 0.917, 10.238], [7.357, 3.101, 6.216], [10.512, 4.913, 19.816], [4.97, 3.329, 17.829], [7.587, 6.724, 23.017], [1.308, 3.204, 19.248], [9.962, 4.716, 15.593], [8.734, 1.474, 23.445], [5.032, -0.22, 18.091], [9.061, 3.226, 21.632], [7.532, 8.732, 18.874], [2.363, 1.399, 19.535], [3.484, 4.971, 23.442], [1.087, 3.222, 21.439], [1.048, 8.474, 23.398], [1.233, -0.361, 19.106], [10.21, 5.044, 13.621], [8.736, 8.472, 23.445], [6.34, 3.153, 19.313], [6.335, 3.226, 21.432], [3.945, 8.63, 17.647], [3.789, 1.441, 17.984], [9.133, 8.076, 17.877], [7.587, 3.224, 23.018], [3.49, 8.478, 23.441], [6.294, 8.476, 23.386], [4.926, 8.476, 21.912], [10.524, 3.432, 17.658], [10.178, 8.475, 21.923], [3.489, 1.475, 23.441], [8.106, 6.661, 16.48], [3.806, 3.224, 21.624], [5.086, 1.568, 19.791], [2.403, 2.872, 17.463], [2.4, 8.227, 19.042], [3.81, 6.725, 21.632], [2.548, 5.006, 19.177], [4.926, 1.476, 21.911], [7.59, -0.277, 23.018], [1.045, 1.476, 23.4], [10.178, 1.476, 21.924], [2.34, 3.223, 23.022], [6.432, -0.219, 19.409], [8.486, 9.102, 16.17], [9.059, 6.728, 21.627], [6.29, 4.975, 23.389], [2.34, 6.724, 23.022], [6.336, 6.723, 21.43], [1.089, 6.727, 21.438], [5.475, 4.996, 19.787], [3.81, -0.273, 21.625], [4.882, 6.696, 17.947], [5.44, 6.385, 14.882], [2.344, -0.276, 23.023], [5.504, 8.789, 16.215], [6.367, 6.872, 19.353], [3.083, 5.282, 16.474], [10.357, 1.52, 19.592], [4.443, 1.026, 16.019], [1.042, 4.979, 23.39], [3.243, 3.19, 14.732], [8.732, 4.977, 23.441], [4.923, 4.974, 21.914], [1.223, 6.608, 19.375], [6.294, 1.477, 23.385], [5.185, 8.491, 19.848], [7.581, 1.412, 19.305], [9.181, 5.104, 17.459], [10.624, 6.611, 17.682], [9.062, -0.276, 21.632], [1.088, -0.276, 21.442], [6.337, -0.276, 21.432], [6.823, 7.765, 15.314], [10.174, 4.978, 21.917], [0.844, 2.758, 14.21], [8.224, 6.326, 18.897], [8.733, 1.28, 16.733], [4.914, 2.399, 14.899], [4.181, 9.946, 14.509], [7.966, 3.671, 18.247], [2.573, -0.223, 17.614], [9.965, 1.578, 13.576], [8.019, 1.086, 12.957], [6.07, 0.146, 11.821], [3.131, 8.217, 15.788], [3.439, 6.482, 14.852], [0.396, 1.176, 12.02], [4.058, 4.989, 18.032], [6.618, 2.871, 14.541], [2.413, -0.006, 13.967], [2.533, 1.877, 13.222], [1.548, 3.91, 15.875], [9.066, 2.072, 18.314], [6.424, 6.873, 12.182], [1.548, 5.562, 14.516], [6.655, 3.516, 11.989]]}, "run_times": ["melt and quench of 2 cells with the learned potential PET-MAD, 64 runs (166 atoms): 2,154 to 4,766 s each on 4 vCPUs (AMD EPYC, Intel Xeon).", "r²SCAN relaxation, 128 runs (166 atoms): 99 to 749 s each on 16 vCPUs (AMD EPYC, Intel Xeon).", "HSE06 single point, 4 runs (166 atoms): 464 to 892 s each on 16 vCPUs (AMD EPYC, Intel Xeon)."]}